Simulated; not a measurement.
{"formula": "SrCuNb2O6F", "space_group": "I-4m2", "property": "refractive index and optical absorption", "method": {"name": "r²SCAN by independent particles, moved to HSE06's gap, without excitons, local fields, phonons or spin–orbit coupling", "program": "dft", "known_error": "In our tests on 54 crystals with direct gaps over 1.2 eV, it missed the refractive index measured below the gap by 3% on average, while Abbe numbers were about a quarter too high, and absorption near the edge was often only half the measured."}, "notes": ["The onsets share the error of HSE06's gap. In our tests on nine compounds of Cu with an early transition metal, HSE06 was usually too wide, by 0.3 eV on average, and in two such oxides of Ag it was within 0.25.", "The remaining notes are on the crystal's structure and ground state.", "r²SCAN binds monovalent Cu in oxides too weakly against divalent Cu and the metal, by about 0.1 eV for each Cu atom in our test against measurement. So it makes Cu₂O unstable against CuO and Cu, though the real one is stable.", "r²SCAN puts Cu's and Ag's filled d levels too high, so such a compound's gap is typically 0.8 to 1.5 eV too narrow, and can close."], "caution": "Some of these results are doubtful; see the notes after them.", "values": {"refractive_index_at_long_wavelengths": 2.13, "electronic_permittivity": 4.55, "refractive_index_at_589_nm": 2.23, "refractive_index_at_589_nm_by_polarisation": {"across c": 2.17, "along c": 2.35}, "birefringence_at_long_wavelengths": 0.11, "birefringence_at_589_nm": 0.175, "abbe_number": null, "onset_of_direct_absorption_at_1_per_μm_eV": 3.1, "onset_above_band_gap_eV": 1.76, "onset_of_direct_absorption_at_10_per_μm_eV": 3.31, "direct_absorption_at_589_nm_per_μm": 0.15, "efficiency_of_an_ideal_solar_cell_0.5_μm_thick_by_direct_absorption_percent": 5.1}, "structure": {"cell": {"a": 3.817, "c": 19.97}, "sites": [["Sr", "2a", 0, 0, 0], ["Cu", "2c", 0, 0.5, 0.25], ["Nb", "4e", 0, 0, 0.3779], ["O", "4e", 0, 0, 0.2879], ["O", "4f", 0, 0.5, 0.0934], ["O", "4f", 0, 0.5, 0.5965], ["F", "2b", 0, 0, 0.5]], "relaxed_in": "r²SCAN", "starting_structure": "a calculated one from the Materials Project"}, "ground_state": {"method": "r²SCAN", "program": "dft", "energy_above_hull_meV_per_atom": 60, "magnetic_order": "none"}, "notes_on_the_results": {"notes": ["Every transition is moved up by 1.16 eV, which makes the least direct gap 1.43 eV, as in HSE06. The band gap in HSE06 is 1.33 eV, and without phonons nothing is absorbed between the two.", "The transition across r²SCAN's least direct gap, at Γ, is forbidden or nearly so: its Kane energy 2|p|²/m is under 0.01 eV. The first transition at that point whose mean Kane energy is 1 eV or more lies 3.00 eV higher.", "Direct absorption that is under 1 per μm, but can still matter in a thick piece, begins at the least direct gap of 1.43 eV.", "Some polarisation reaches 1 per μm at 2.98 eV, and at 3.21 eV all of them do, a spread of 0.23 eV. By axis, it is first reached at 3.21 eV across c and 2.98 eV along c.", "Up to 8 eV, the mean ε₂, smoothed by 0.1 eV, has peaks of 3.2 at 3.5 eV, 2.8 at 4.7 eV and 6.7 at 7.1 eV.", "Light of 589 nm lies above the direct gap, so the index there is the real part of a complex one, which we haven't tested and which can change fast with the wavelength. The mean index rises by 0.0965 from 656 to 486 nm, for an Abbe number of 12.8, which doesn't count, since the crystal absorbs at or near those wavelengths.", "Sunlight (AM1.5G) offers 35.2 mA/cm² above the band gap of 1.33 eV, of which a film 500 nm thick on a mirror, with no reflection at its front, absorbs 5.6 by direct transitions. With only the radiative loss of a perfect absorber with that gap, a film's efficiency would be 5.1%. That is as uncertain as the absorption near the edge.", "The shift exceeds the gap that it corrects, so the strength of the absorption near the edge is uncertain.", "Spin–orbit coupling, which is left out, narrows the band gap by 0.05 eV, but hardly changes the least direct one."]}, "run_times": {"this_property": ["HSE06 single point with band energies (11 atoms, 147 k-points, bands at 5 k-points): 29 s on 16 vCPUs (AMD EPYC).", "r²SCAN single point with independent-particle optics (11 atoms, 243 k-points, 97 bands, k·p interpolation between the k-points): 47 s on 4 vCPUs (AMD EPYC).", "r²SCAN single point with independent-particle optics (11 atoms, 243 k-points, 1 k-point for the optics, 29 empty bands): 20 s on 4 vCPUs (AMD EPYC).", "Together these used 12 vCPU-minutes."]}}